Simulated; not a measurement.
{"formula": "Y3BiO6", "space_group": "Cmc2_1", "property": "Raman spectrum", "method": {"name": "harmonic modes at Γ, from force constants, Born charges and Raman tensors by perturbation theory in r²SCAN, with Placzek's formula for a powder's areas at 532 nm and 300 K, off resonance", "program": "The DFT code, with our own scripts for the modes, their symmetries and their areas", "known_error": "In our tests on 40 insulators, half of 110 measured Raman lines were met within 1.4%, and nine in ten within 7%; none of those crystals had an imaginary mode at Γ."}, "notes": ["Strongest means of largest area. Widths aren't calculated, and a narrow line may stand taller.", "A mode whose frequency is imaginary or zero has no Raman strength.", "Only a few kinds of bond are examined in naming a mode's motion, so it may also stretch others.", "A negative frequency is an imaginary one.", "The vibrations are calculated without spin–orbit coupling, which can shift them with such heavy atoms.", "Stability away from Γ wasn't calculated.", "The remaining notes are on the crystal's structure and ground state.", "With spin–orbit coupling a gap in r²SCAN is usually too narrow, so it needn't be nearer the real one than the gap without."], "caution": "Some of these results are doubtful; see the notes after them.", "values": {"lines_allowed_by_symmetry": 57, "strongest_line_cm-1": null, "strongest_line_percent_of_area": null, "strongest_line_efficiency_1e-9_per_cm_per_sr": null, "total_efficiency_1e-9_per_cm_per_sr": null, "lines": [{"frequency_cm-1": -67, "symmetry": "A2", "area_percent_of_strongest": null, "kinetic_energy_and_motion": "Bi 75%, O 18%"}, {"frequency_cm-1": 64, "symmetry": "B1", "area_percent_of_strongest": null, "kinetic_energy_and_motion": "Bi 43%, Y 35%, O 22%"}, {"frequency_cm-1": 72, "symmetry": "A1", "area_percent_of_strongest": null, "kinetic_energy_and_motion": "Bi 71%, Y 19%"}, {"frequency_cm-1": 95, "symmetry": "B2", "area_percent_of_strongest": null, "kinetic_energy_and_motion": "Bi 75%, Y 21%"}, {"frequency_cm-1": 109, "symmetry": "A2", "area_percent_of_strongest": null, "kinetic_energy_and_motion": "Y 87%"}, {"frequency_cm-1": 115, "symmetry": "B2", "area_percent_of_strongest": null, "kinetic_energy_and_motion": "Bi 49%, Y 35%, O 16%"}, {"frequency_cm-1": 115, "symmetry": "B1", "area_percent_of_strongest": null, "kinetic_energy_and_motion": "Y 82%"}, {"frequency_cm-1": 128, "symmetry": "A2", "area_percent_of_strongest": null, "kinetic_energy_and_motion": "Y 72%, O 21%"}, {"frequency_cm-1": 137, "symmetry": "A1", "area_percent_of_strongest": null, "kinetic_energy_and_motion": "Bi 49%, Y 36%"}, {"frequency_cm-1": 142, "symmetry": "A1", "area_percent_of_strongest": null, "kinetic_energy_and_motion": "Y 89%"}, {"frequency_cm-1": 154, "symmetry": "A1", "area_percent_of_strongest": null, "kinetic_energy_and_motion": "Y 90%"}, {"frequency_cm-1": 156, "symmetry": "B2", "area_percent_of_strongest": null, "kinetic_energy_and_motion": "Y 80%, Bi 18%"}, {"frequency_cm-1": 161, "symmetry": "B1", "area_percent_of_strongest": null, "kinetic_energy_and_motion": "Y 86%"}, {"frequency_cm-1": 170, "symmetry": "A2", "area_percent_of_strongest": null, "kinetic_energy_and_motion": "Y 91%"}, {"frequency_cm-1": 174, "symmetry": "A2", "area_percent_of_strongest": null, "kinetic_energy_and_motion": "Y 87%"}, {"frequency_cm-1": 175, "symmetry": "B2", "area_percent_of_strongest": null, "kinetic_energy_and_motion": "Y 94%"}, {"frequency_cm-1": 188, "symmetry": "A1", "area_percent_of_strongest": null, "kinetic_energy_and_motion": "O 67%, Bi 22%"}, {"frequency_cm-1": 199, "symmetry": "B1", "area_percent_of_strongest": null, "kinetic_energy_and_motion": "Y 51%, O 48%"}, {"frequency_cm-1": 219, "symmetry": "A1", "area_percent_of_strongest": null, "kinetic_energy_and_motion": "Y 69%, O 26%"}, {"frequency_cm-1": 223, "symmetry": "B2", "area_percent_of_strongest": null, "kinetic_energy_and_motion": "Y 85%"}, {"frequency_cm-1": 231, "symmetry": "B2", "area_percent_of_strongest": null, "kinetic_energy_and_motion": "O 70%, Y 27%"}, {"frequency_cm-1": 235, "symmetry": "A2", "area_percent_of_strongest": null, "kinetic_energy_and_motion": "O 81%, Y 18%; stretches Y–O"}, {"frequency_cm-1": 246, "symmetry": "B1", "area_percent_of_strongest": null, "kinetic_energy_and_motion": "O 86%; stretches Y–O"}, {"frequency_cm-1": 247, "symmetry": "A1", "area_percent_of_strongest": null, "kinetic_energy_and_motion": "O 86%; stretches Y–O"}, {"frequency_cm-1": 267, "symmetry": "A1", "area_percent_of_strongest": null, "kinetic_energy_and_motion": "Y 63%, O 36%"}, {"frequency_cm-1": 269, "symmetry": "B2", "area_percent_of_strongest": null, "kinetic_energy_and_motion": "Y 66%, O 28%"}, {"frequency_cm-1": 277, "symmetry": "A2", "area_percent_of_strongest": null, "kinetic_energy_and_motion": "O 89%; stretches Y–O"}, {"frequency_cm-1": 280, "symmetry": "B1", "area_percent_of_strongest": null, "kinetic_energy_and_motion": "O 91%; stretches Y–O"}, {"frequency_cm-1": 283, "symmetry": "B1", "area_percent_of_strongest": null, "kinetic_energy_and_motion": "Y 58%, O 42%; stretches Y–O"}, {"frequency_cm-1": 293, "symmetry": "B2", "area_percent_of_strongest": null, "kinetic_energy_and_motion": "O 92%"}, {"frequency_cm-1": 294, "symmetry": "A1", "area_percent_of_strongest": null, "kinetic_energy_and_motion": "O 73%, Y 26%"}, {"frequency_cm-1": 304, "symmetry": "A2", "area_percent_of_strongest": null, "kinetic_energy_and_motion": "O 75%, Y 16%"}, {"frequency_cm-1": 317, "symmetry": "A1", "area_percent_of_strongest": null, "kinetic_energy_and_motion": "O 87%; stretches Y–O"}, {"frequency_cm-1": 323, "symmetry": "B2", "area_percent_of_strongest": null, "kinetic_energy_and_motion": "O 79%, Y 18%; stretches Y–O"}, {"frequency_cm-1": 330, "symmetry": "B1", "area_percent_of_strongest": null, "kinetic_energy_and_motion": "O 98%; stretches Y–O"}, {"frequency_cm-1": 344, "symmetry": "A2", "area_percent_of_strongest": null, "kinetic_energy_and_motion": "O 94%; stretches Y–O"}, {"frequency_cm-1": 350, "symmetry": "B2", "area_percent_of_strongest": null, "kinetic_energy_and_motion": "O 86%; stretches Bi–O and Y–O"}, {"frequency_cm-1": 359, "symmetry": "A2", "area_percent_of_strongest": null, "kinetic_energy_and_motion": "O 98%; stretches Y–O"}, {"frequency_cm-1": 360, "symmetry": "B1", "area_percent_of_strongest": null, "kinetic_energy_and_motion": "O 89%; stretches Y–O"}, {"frequency_cm-1": 365, "symmetry": "A1", "area_percent_of_strongest": null, "kinetic_energy_and_motion": "O 90%; stretches Y–O"}, {"frequency_cm-1": 377, "symmetry": "A1", "area_percent_of_strongest": null, "kinetic_energy_and_motion": "O 92%"}, {"frequency_cm-1": 401, "symmetry": "B2", "area_percent_of_strongest": null, "kinetic_energy_and_motion": "O 98%; stretches Y–O"}, {"frequency_cm-1": 402, "symmetry": "B1", "area_percent_of_strongest": null, "kinetic_energy_and_motion": "O 95%; stretches Y–O"}, {"frequency_cm-1": 404, "symmetry": "A2", "area_percent_of_strongest": null, "kinetic_energy_and_motion": "O 98%; stretches Y–O"}, {"frequency_cm-1": 414, "symmetry": "B2", "area_percent_of_strongest": null, "kinetic_energy_and_motion": "O 94%; stretches Y–O"}, {"frequency_cm-1": 414, "symmetry": "A1", "area_percent_of_strongest": null, "kinetic_energy_and_motion": "O 96%"}, {"frequency_cm-1": 421, "symmetry": "B1", "area_percent_of_strongest": null, "kinetic_energy_and_motion": "O 95%; stretches Bi–O and Y–O"}, {"frequency_cm-1": 452, "symmetry": "A1", "area_percent_of_strongest": null, "kinetic_energy_and_motion": "O 96%; stretches Y–O"}, {"frequency_cm-1": 468, "symmetry": "B2", "area_percent_of_strongest": null, "kinetic_energy_and_motion": "O 99%; stretches Y–O"}, {"frequency_cm-1": 473, "symmetry": "A2", "area_percent_of_strongest": null, "kinetic_energy_and_motion": "O 98%; stretches Y–O"}, {"frequency_cm-1": 494, "symmetry": "B2", "area_percent_of_strongest": null, "kinetic_energy_and_motion": "O 98%"}, {"frequency_cm-1": 503, "symmetry": "A1", "area_percent_of_strongest": null, "kinetic_energy_and_motion": "O 99%"}, {"frequency_cm-1": 532, "symmetry": "B1", "area_percent_of_strongest": null, "kinetic_energy_and_motion": "O 96%; stretches Y–O"}, {"frequency_cm-1": 542, "symmetry": "A2", "area_percent_of_strongest": null, "kinetic_energy_and_motion": "O 97%; stretches Y–O"}, {"frequency_cm-1": 553, "symmetry": "B2", "area_percent_of_strongest": null, "kinetic_energy_and_motion": "O 99%; stretches Y–O"}, {"frequency_cm-1": 554, "symmetry": "A1", "area_percent_of_strongest": null, "kinetic_energy_and_motion": "O 96%; stretches Y–O"}, {"frequency_cm-1": 575, "symmetry": "B2", "area_percent_of_strongest": null, "kinetic_energy_and_motion": "O 98%; stretches Y–O"}], "optical_modes_by_where_symmetry_allows_them": {"Raman": "13A2", "Raman and infrared": "16A1 + 12B1 + 16B2"}, "mean_electronic_permittivity": 4.76}, "structure": {"cell": {"a": 8.876, "b": 11.233, "c": 5.795}, "sites": [["Y", "4a", 0, 0.0999, 0], ["Y", "8b", 0.1956, 0.3942, 0.0501], ["Bi", "4a", 0, 0.3213, 0.5672], ["O", "4a", 0, 0.2788, 0.165], ["O", "4a", 0, 0.4783, 0.8132], ["O", "8b", 0.1629, 0.0196, 0.2705], ["O", "8b", 0.1678, 0.2321, 0.7713]], "relaxed_in": "r²SCAN", "starting_structure": "a calculated one from the Alexandria database"}, "ground_state": {"method": "r²SCAN", "program": "dft", "energy_above_hull_meV_per_atom": 96, "magnetic_order": "none"}, "notes_on_the_results": {"notes": ["By the unsettled areas, the line of largest area above 50 cm⁻¹, at 188 cm⁻¹ and of symmetry A1, has an efficiency of 269 × 10⁻⁹ per cm and steradian, and 14% of the area of all the transverse lines above 50 cm⁻¹. Together, they have 1905 × 10⁻⁹ per cm and steradian.", "The line at 294 cm⁻¹ is 88% as strong as the strongest, so a small error could make them change places.", "No strongest line or area counts as a value, since the structure is unstable as calculated.", "In the vibration at 188 cm⁻¹, with the largest move of an atom taken as 0.1 Å, the first-order changes of length include −0.06 to +0.08 Å for Bi–O (2.15 to 2.38 Å long, and changing most at 2.38) and −0.03 to +0.06 Å for Y–O (2.23 to 2.49 Å long, and changing most at 2.41).", "For the three strongest lines by the unsettled areas, the sites with at least 15% of the kinetic energy are: O2 (41%), Bi (22%) and O1 (17%) in the A1 line at 188 cm⁻¹; O2 (34%), O4 (20%), Y2 (18%) and O1 (16%) in the A1 line at 294 cm⁻¹; Bi (49%) and Y1 (23%) in the A1 line at 137 cm⁻¹. An element's sites are numbered in the structure's order.", "With a least direct gap of only 2.14 eV in r²SCAN, the Raman strengths are rough, and in our test a gap of 1.2 eV gave ZnO the wrong strongest line. They grow fast as a gap narrows, so any error in the gap shows in them, and a laser of 2.33 eV that is near the real gap, or above it, gives other strengths, by resonance.", "An imaginary frequency means that in r²SCAN the crystal would distort along that vibration. Moving the atoms along the vibration at 67i cm⁻¹ would lower the space group to P2_1.", "Polar modes are given at their transverse frequencies, with only the Raman area that is scattered within about 15 cm⁻¹ of those. Their longitudinal and oblique waves scatter at other frequencies, up to 609 cm⁻¹, and are left out of the lines, the total and the shares.", "The remaining notes are on the crystal's structure and ground state.", "Without spin–orbit coupling, a wide gap in r²SCAN of an oxide of Bi is typically within about 10% of the measured edge of absorption."]}, "run_times": {"this_property": ["r²SCAN DFPT Γ-point phonons, permittivity and Born charges with their ground state (20 atoms, 54 k-points, further k-points of its own for the field's response): 65 s on 16 vCPUs (AMD EPYC).", "r²SCAN DFPT Raman tensors and χ⁽²⁾ with their ground state (20 atoms, 4×4×4 k-mesh, further k-points of its own for the field's response): 68 s on 16 vCPUs (AMD EPYC).", "Together these used 35 vCPU-minutes."]}}